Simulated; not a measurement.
{"formula": "V3MoRu2", "space_group": "P4/mmm", "property": "magnetocrystalline anisotropy and orbital moments", "method": {"name": "r²SCAN with spin–orbit coupling, in the projected form, by second variation, summed by tetrahedra", "program": "dft", "known_error": "On 20 ferromagnetic metals in our tests, given their measured structures and orders, it had the measured easy direction for 16 and the anisotropy constant within a factor of two for 10, but another order can reverse its sign. r²SCAN has no unique form for spins that can tilt. On 60 random magnets with small cells, in the DFT code but with smearing, older PAW data and coarser k-meshes, the spin–orbit part in its multicollinear form, which we trust less, differed from the projected form's by a median of 21%, and had the other sign for 6. In the projected form, second variation came within 10% of self-consistent runs for 56 of the 58 of those that had both."}, "notes": ["The anisotropy is for 0 K, and includes the dipolar energy. We haven't tested the orbital moments against measurements.", "An element's sites are numbered as they come in the structure.", "The remaining notes are on the crystal's structure and ground state.", "r²SCAN can give a metal moments that are too large, or that the real one lacks, and can choose the wrong order."], "caution": "Some of these results are doubtful; see the notes after them.", "structure": {"cell": {"a": 3.008, "c": 9.067}, "sites": [["V", "1a", 0, 0, 0], ["V", "2g", 0, 0, 0.3351], ["Mo", "1d", 0.5, 0.5, 0.5], ["Ru", "2h", 0.5, 0.5, 0.1653]], "relaxed_in": "r²SCAN", "starting_structure": "a calculated one from the Alexandria database"}, "values": {"anisotropy_constant_MJ_per_m3": 0.0097, "anisotropy_energy_meV_per_magnetic_atom": 0.0049, "easy_axis": "c", "direction_is_clear_of_the_k_point_error": false, "spin_magnetisation_T": 0.1, "orbital_moments_μB": {"spins along c": {"V1": 0.003, "V2": -0.002, "Ru": 0.008}, "spins along a": {"V1": 0.0, "V2": -0.002, "Ru": 0.009}}}, "ground_state": {"method": "r²SCAN", "program": "dft", "energy_above_hull_meV_per_atom": 23, "magnetic_order": "ferromagnetic"}, "notes_on_the_results": {"notes": ["Spin–orbit coupling is added to the collinear state by second variation. In r²SCAN the spin moments within atomic spheres are V1 0.70, V2 0.12, Mo −0.09, Ru −0.11 μB.", "The easy axis comes out as c. Spins at right angles to it, along a, cost 0.0049 meV per magnetic atom more, so K = 0.010 MJ/m³, to within about 0.041 from the k-points and how they are summed. K is too near its error, so which direction is easier isn't settled.", "In meV per magnetic atom, the energy along a less that along c is made of −0.0026 from spin–orbit coupling in second variation with smearing, +0.0109 from removing the smearing and −0.0033 from the dipolar fields between the atoms (without a sample's shape). Half the change in each element's spin–orbit energy is V −0.0036, Mo −0.0044, Ru +0.0131. That splits what two elements cause together equally between them, and would add up to the first part if second order were exact. Here the shares add up to +0.0051, which is far from it, so they are at best a rough guide to which element causes the anisotropy.", "Orbital moments are means over a site's atoms, projected on orthogonalised (Löwdin) atomic orbitals, in second variation, and positive where parallel to the atom's spin.", "The anisotropy field 2|K|/M would be 0.237 T and the hardness 1.08, but no field, magnetic hardness or energy product is given as a value, since K's sign isn't settled.", "The elements' parts nearly cancel, so second variation may be far off a self-consistent result.", "The dipolar part is summed over the spin density of the run without spin–orbit coupling. It leaves out each atom's field on itself, taking an atom to be all the points that lie nearest to it.", "In its projected form, r²SCAN sees the spin density only along the direction that is being tested, so a tilt of the spins away from that direction has no exchange field.", "By the DFT code's own check, second variation's spin–orbit part may be off even in sign, through terms of higher order in the coupling or too coarse a k-mesh.", "The finest k-mesh has 3,456 points. The directions' energies are summed on it by tetrahedra, which have no smearing but converge more slowly with the k-mesh. The density, the spin and orbital moments and the elements' shares have a Gaussian smearing of 0.1 eV. The PAW data and the cutoff, of 495 eV, are the defaults of the DFT code.", "The remaining notes are on the crystal's structure and ground state.", "Another structure of this formula, one from Alexandria in space group Cmmm, lies 17 meV per atom below the crystal."]}, "run_times": {"this_property": ["r²SCAN single point (6 atoms, 432 k-points, spin-polarised): 12 s on 4 vCPUs (Intel Xeon).", "NumPy and SciPy, dipolar sum over the spin density: 2 s on 4 vCPUs (Intel Xeon).", "r²SCAN single point with force-theorem magnetic anisotropy, continued from the converged state (6 atoms, 432 k-points, 3,456-point k-mesh for the non-self-consistent bands, spin-polarised): 88 s on 4 vCPUs (Intel Xeon).", "Together these used 6.8 vCPU-minutes."]}}